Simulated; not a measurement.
{"formula": "Cs3IO5", "space_group": "Cmcm", "property": "spin–orbit splittings at the band edges", "method": {"name": "r²SCAN with spin–orbit coupling", "program": "dft", "known_error": "In our tests on 11 semiconductors with no atom heavier than tellurium, r²SCAN's split-off energies were typically 5% under the measured ones (in Carrier and Wei, arXiv:cond-mat/0403409), while its gaps are usually too narrow, and its spin splittings have had only one test against measurement (Sakano et al., arXiv:1205.3005)."}, "notes": ["The bands, and so the gap, were made self-consistent with spin–orbit coupling, with no atom moved.", "The crystal has an inversion, which with time reversal keeps every level twofold, so no band's spins are split.", "The remaining notes are on the crystal's structure and ground state.", "The gap in r²SCAN is typically 20 to 30% too narrow, by our tests."], "values": {"r²SCAN_gap_without_the_coupling_eV": 2.8, "r²SCAN_gap_with_the_coupling_eV": 2.81, "valence_top_at": "Γ", "conduction_bottom_at": "Γ", "valence_spin_splitting_meV": 0, "valence_spin_splitting_coefficient_α_eV_Å": 0, "conduction_spin_splitting_meV": 0, "conduction_spin_splitting_coefficient_α_eV_Å": 0}, "structure": {"cell": {"a": 9.696, "b": 8.817, "c": 9.321}, "sites": [["Cs", "4c", 0, 0.2008, 0.25], ["Cs", "8e", 0.2711, 0, 0], ["I", "4c", 0, 0.7415, 0.25], ["O", "4c", 0, 0.5339, 0.25], ["O", "8f", 0, 0.1685, 0.5722], ["O", "8g", 0.1921, 0.7481, 0.25]], "relaxed_in": "r²SCAN", "starting_structure": "a calculated one from the Materials Cloud three-dimensional crystals database, as copied in the data set Massive Atomic Diversity"}, "ground_state": {"method": "r²SCAN", "program": "dft", "energy_above_hull_meV_per_atom": 0, "magnetic_order": "none"}, "notes_on_the_results": {"notes": ["Without the coupling, neither edge is a threefold level that lies clear of the other bands, so no split-off energy is given."]}, "run_times": {"this_property": ["r²SCAN+SOC single point with band energies (18 atoms, 32 k-points, with a search for the band edges over many further k-points): 21 s on 16 vCPUs (AMD EPYC)."]}}